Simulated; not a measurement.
{"formula": "Rb5Ce2F12", "space_group": "C2/m", "property": "magnetic ground state among collinear orders", "method": {"name": "r²SCAN+U (U = 1 eV on Ce)", "program": "dft", "known_error": "On oxides and halides of Ce and uranium we have tested it on only two measured magnets, which are too few to give its error."}, "notes": ["The moments are spins alone, and a site's is that within a sphere whose radius is about 0.4 of its atom's shortest bond.", "The polarisation is averaged over about 0.1 eV.", "The electrons with a U may settle in several states, and this is the lowest that a search found in this cell. The moment on Ce is the spin alone, without the orbital moment, which opposes the spin and is usually larger."], "caution": "Some of these results are doubtful; see the notes after them.", "structure": {"cell": {"a": 13.808, "b": 8.233, "c": 6.838, "beta": 98.36}, "sites": [["Rb", "2a", 0, 0, 0], ["Rb", "4i", 0.2418, 0, 0.489], ["Rb", "4i", 0.3618, 0, 0.9848], ["Ce", "4h", 0, 0.2516, 0.5], ["F", "4i", 0.067, 0, 0.6432], ["F", "4i", 0.4694, 0, 0.67], ["F", "8j", 0.1023, 0.2052, 0.2739], ["F", "8j", 0.1418, 0.3001, 0.7011]], "relaxed_in": "r²SCAN+U (U = 1 eV on Ce)", "starting_structure": "a calculated one from the Alexandria database"}, "values": {"magnetic_order": "ferromagnetic", "kind_of_order_is_decided_in_this_method": false, "net_moment_μB_per_formula_unit": 1.0, "magnetisation_T": 0.03, "site_moments_μB": {"Ce": 0.49}, "spin_polarisation_at_fermi_level_percent": 100, "whole_band_gap_of_the_insulating_spin_eV": 4.9, "list_of_orders": [{"order": "spins opposed in none of the Ce–Ce pairs at 4.09 Å, none at 4.14 Å, all at 6.84 Å and all at 6.90 Å", "energy_meV_per_magnetic_atom": 0.0}, {"order": "spins opposed in none of the Ce–Ce pairs at 4.09 Å, none at 4.14 Å, none at 6.84 Å and all at 6.90 Å", "energy_meV_per_magnetic_atom": 0.0}, {"order": "spins opposed in none of the Ce–Ce pairs at 4.09 Å, none at 4.14 Å, all at 6.84 Å and none at 6.90 Å", "energy_meV_per_magnetic_atom": 0.0}, {"order": "parallel spins", "energy_meV_per_magnetic_atom": 0}, {"order": "spins opposed in all of the Ce–Ce pairs at 4.09 Å, none at 4.14 Å, none at 6.84 Å and half at 6.90 Å", "energy_meV_per_magnetic_atom": 0.3}]}, "ground_state": {"method": "r²SCAN+U", "program": "dft", "energy_above_hull_meV_per_atom": 25}, "notes_on_the_results": {"notes": ["By their coarse meshes of k-points, the list's energies can be several meV off.", "The magnetic order is undecided, since the lowest states are too close to rank with confidence. One of them has opposed spins and no net moment, and the values are for another.", "This is the lowest state found from 13 collinear starts. The list's distances and energies, per Ce, are from rougher runs with fewer k-points, on the structure relaxed from parallel spins. With the full k-points, and relaxed only where that promised a gain, the best other state lies within 0.1 meV per Ce of it. The list leaves out further states, from +0.3 up.", "It is a half-metal, with its gap in the minority spin.", "The crystal comes out as a metal with its U, which suits insulators: a U favours moments, and an order of charges or orbitals that would open a gap can be missed."]}}